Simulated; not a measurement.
{"formula": "CsSb", "space_group": "P2_12_12_1", "property": "infrared spectrum", "method": {"name": "r²SCAN+rVV10, from the harmonic vibrations at Γ and the Born charges, with the response to a field in r²SCAN", "program": "dft", "known_error": "In our tests of r²SCAN on 200 measured infrared and Raman lines of 41 crystals, half of the frequencies were within 1.6% and nine in ten within 7%, soft ones worst, but no intensity was compared with a measurement."}, "notes": ["By symmetry, the optical modes are 12A, seen in Raman spectra alone; and 11B1 + 11B2 + 11B3, seen in both Raman and infrared spectra.", "Only a few kinds of bond are examined in naming a mode's motion, so it may also stretch others.", "The lines are at their harmonic, transverse frequencies. Stability away from Γ wasn't calculated. Intensities are areas, averaged over directions and for a mole of the formula as it's written. A relative one has the largest as 100, and is null where symmetry forbids the line. Brackets give the direction of the field that is absorbed. Only the main shares of the kinetic energy are given.", "The values leave out spin–orbit coupling.", "The remaining notes are on the crystal's structure and ground state.", "Without spin–orbit coupling, a narrow gap in r²SCAN+rVV10 of a compound of Sb, Te, Hg or Tl can be too wide as well as too narrow."], "caution": "Some of these results are doubtful; see the notes after them.", "structure": {"cell": {"a": 7.356, "b": 7.591, "c": 13.254}, "sites": [["Cs", "4a", 0.0921, 0.106, 0.4154], ["Cs", "4a", 0.1757, 0.3264, 0.7782], ["Sb", "4a", 0.091, 0.564, 0.528], ["Sb", "4a", 0.1783, 0.1744, 0.1159]], "relaxed_in": "r²SCAN+rVV10", "starting_structure": "a measured one from the Crystallography Open Database"}, "values": {"infrared_active_lines": 33, "strongest_line_cm-1": 80, "its_intensity_km_per_mol": 14.5, "total_intensity_km_per_mol": 74.0, "highest_polar_longitudinal_frequency_cm-1": 154, "lines": [{"frequency_cm-1": 20, "symmetry": "B1 (∥ c)", "relative_intensity": 0, "raman_active": true, "kinetic_energy": "Sb 54%, Cs 46%"}, {"frequency_cm-1": 22, "symmetry": "A", "relative_intensity": null, "raman_active": true, "kinetic_energy": "Cs 75%, Sb 25%"}, {"frequency_cm-1": 28, "symmetry": "A", "relative_intensity": null, "raman_active": true, "kinetic_energy": "Sb 53%, Cs 47%"}, {"frequency_cm-1": 29, "symmetry": "B3 (∥ a)", "relative_intensity": 0, "raman_active": true, "kinetic_energy": "Cs 82%, Sb 18%"}, {"frequency_cm-1": 31, "symmetry": "B2 (∥ b)", "relative_intensity": 14, "raman_active": true, "kinetic_energy": "Cs 82%, Sb 18%"}, {"frequency_cm-1": 38, "symmetry": "B1 (∥ c)", "relative_intensity": 0, "raman_active": true, "kinetic_energy": "Cs 89%"}, {"frequency_cm-1": 40, "symmetry": "A", "relative_intensity": null, "raman_active": true, "kinetic_energy": "Cs 70%, Sb 30%"}, {"frequency_cm-1": 42, "symmetry": "B3 (∥ a)", "relative_intensity": 34, "raman_active": true, "kinetic_energy": "Sb 61%, Cs 39%"}, {"frequency_cm-1": 42, "symmetry": "A", "relative_intensity": null, "raman_active": true, "kinetic_energy": "Cs 71%, Sb 29%"}, {"frequency_cm-1": 44, "symmetry": "B2 (∥ b)", "relative_intensity": 0, "raman_active": true, "kinetic_energy": "Cs 89%"}, {"frequency_cm-1": 46, "symmetry": "B1 (∥ c)", "relative_intensity": 9, "raman_active": true, "kinetic_energy": "Cs 85%, Sb 15%"}, {"frequency_cm-1": 47, "symmetry": "A", "relative_intensity": null, "raman_active": true, "kinetic_energy": "Cs 90%"}, {"frequency_cm-1": 47, "symmetry": "B3 (∥ a)", "relative_intensity": 0, "raman_active": true, "kinetic_energy": "Cs 89%"}, {"frequency_cm-1": 49, "symmetry": "B2 (∥ b)", "relative_intensity": 3, "raman_active": true, "kinetic_energy": "Cs 83%, Sb 17%"}, {"frequency_cm-1": 54, "symmetry": "B1 (∥ c)", "relative_intensity": 0, "raman_active": true, "kinetic_energy": "Cs 97%"}, {"frequency_cm-1": 55, "symmetry": "B2 (∥ b)", "relative_intensity": 4, "raman_active": true, "kinetic_energy": "Cs 74%, Sb 26%"}, {"frequency_cm-1": 56, "symmetry": "B3 (∥ a)", "relative_intensity": 0, "raman_active": true, "kinetic_energy": "Cs 81%, Sb 19%"}, {"frequency_cm-1": 57, "symmetry": "B2 (∥ b)", "relative_intensity": 0, "raman_active": true, "kinetic_energy": "Cs 63%, Sb 37%"}, {"frequency_cm-1": 60, "symmetry": "A", "relative_intensity": null, "raman_active": true, "kinetic_energy": "Cs 62%, Sb 38%"}, {"frequency_cm-1": 62, "symmetry": "A", "relative_intensity": null, "raman_active": true, "kinetic_energy": "Cs 92%"}, {"frequency_cm-1": 62, "symmetry": "B1 (∥ c)", "relative_intensity": 6, "raman_active": true, "kinetic_energy": "Cs 75%, Sb 25%"}, {"frequency_cm-1": 63, "symmetry": "B3 (∥ a)", "relative_intensity": 5, "raman_active": true, "kinetic_energy": "Cs 93%"}, {"frequency_cm-1": 67, "symmetry": "B2 (∥ b)", "relative_intensity": 8, "raman_active": true, "kinetic_energy": "Cs 58%, Sb 42%"}, {"frequency_cm-1": 68, "symmetry": "B1 (∥ c)", "relative_intensity": 76, "raman_active": true, "kinetic_energy": "Sb 54%, Cs 46%"}, {"frequency_cm-1": 70, "symmetry": "B2 (∥ b)", "relative_intensity": 85, "raman_active": true, "kinetic_energy": "Cs 51%, Sb 49%"}, {"frequency_cm-1": 70, "symmetry": "B3 (∥ a)", "relative_intensity": 16, "raman_active": true, "kinetic_energy": "Cs 88%"}, {"frequency_cm-1": 73, "symmetry": "B1 (∥ c)", "relative_intensity": 15, "raman_active": true, "kinetic_energy": "Cs 59%, Sb 41%"}, {"frequency_cm-1": 80, "symmetry": "B3 (∥ a)", "relative_intensity": 100, "raman_active": true, "kinetic_energy": "Sb 64%, Cs 36%"}, {"frequency_cm-1": 81, "symmetry": "A", "relative_intensity": null, "raman_active": true, "kinetic_energy": "Sb 80%, Cs 20%"}, {"frequency_cm-1": 84, "symmetry": "B3 (∥ a)", "relative_intensity": 2, "raman_active": true, "kinetic_energy": "Sb 69%, Cs 31%"}, {"frequency_cm-1": 84, "symmetry": "A", "relative_intensity": null, "raman_active": true, "kinetic_energy": "Sb 50%, Cs 50%"}, {"frequency_cm-1": 89, "symmetry": "B2 (∥ b)", "relative_intensity": 34, "raman_active": true, "kinetic_energy": "Sb 83%, Cs 17%"}, {"frequency_cm-1": 90, "symmetry": "B1 (∥ c)", "relative_intensity": 21, "raman_active": true, "kinetic_energy": "Sb 81%, Cs 19%"}, {"frequency_cm-1": 90, "symmetry": "B3 (∥ a)", "relative_intensity": 0, "raman_active": true, "kinetic_energy": "Sb 93%"}, {"frequency_cm-1": 93, "symmetry": "B1 (∥ c)", "relative_intensity": 41, "raman_active": true, "kinetic_energy": "Sb 72%, Cs 28%"}, {"frequency_cm-1": 93, "symmetry": "B2 (∥ b)", "relative_intensity": 3, "raman_active": true, "kinetic_energy": "Sb 71%, Cs 29%"}, {"frequency_cm-1": 95, "symmetry": "A", "relative_intensity": null, "raman_active": true, "kinetic_energy": "Sb 79%, Cs 21%"}, {"frequency_cm-1": 137, "symmetry": "B3 (∥ a)", "relative_intensity": 0, "raman_active": true, "kinetic_energy": "Sb 99%", "motion": "stretches Sb–Sb"}, {"frequency_cm-1": 137, "symmetry": "A", "relative_intensity": null, "raman_active": true, "kinetic_energy": "Sb 98%", "motion": "stretches Sb–Sb"}, {"frequency_cm-1": 148, "symmetry": "B2 (∥ b)", "relative_intensity": 17, "raman_active": true, "kinetic_energy": "Sb 99%", "motion": "stretches Sb–Sb"}, {"frequency_cm-1": 148, "symmetry": "A", "relative_intensity": null, "raman_active": true, "kinetic_energy": "Sb 99%", "motion": "stretches Sb–Sb"}, {"frequency_cm-1": 149, "symmetry": "B3 (∥ a)", "relative_intensity": 1, "raman_active": true, "kinetic_energy": "Sb 98%", "motion": "stretches Sb–Sb"}, {"frequency_cm-1": 149, "symmetry": "B1 (∥ c)", "relative_intensity": 0, "raman_active": true, "kinetic_energy": "Sb 99%", "motion": "stretches Sb–Sb"}, {"frequency_cm-1": 153, "symmetry": "B2 (∥ b)", "relative_intensity": 0, "raman_active": true, "kinetic_energy": "Sb 99%", "motion": "stretches Sb–Sb"}, {"frequency_cm-1": 153, "symmetry": "B1 (∥ c)", "relative_intensity": 15, "raman_active": true, "kinetic_energy": "Sb 99%", "motion": "stretches Sb–Sb"}]}, "ground_state": {"method": "r²SCAN+rVV10", "program": "dft", "energy_above_hull_meV_per_atom": 0, "magnetic_order": "none"}, "notes_on_the_results": {"notes": ["The second strongest line, at 70 cm⁻¹, is 85% as strong as the strongest, so a small error could make them change places.", "The Born charges, as means over directions and each element's atoms, are 1.20 for Cs and −1.20 for Sb. A line's dipole needn't follow from the mean Born charges, since their principal values run from 0.86 to 1.53 for Cs and from −1.57 to −0.42 for Sb.", "The lowest vibration at Γ, at 20 cm⁻¹, is too near zero to tell whether the crystal would distort."]}, "run_times": {"this_property": ["r²SCAN+rVV10 finite-difference Γ-point phonons with their ground state (16 atoms, 36 k-points): 6.0 min on 16 vCPUs (Intel Xeon).", "r²SCAN DFPT permittivity and Born charges with their ground state (16 atoms, 36 k-points, 144-point k-mesh for the density and further k-points of its own for the field's response): 6.0 min on 16 vCPUs (Intel Xeon).", "Together these used 3.2 vCPU-hours."]}}